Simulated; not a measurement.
{"formula": "CuMn2Ti3(PO4)6", "space_group": "P1", "property": "orbital make-up of the electronic states", "method": {"name": "r²SCAN+U (U = 1.7 eV on Mn and 1.4 eV on Ti), with Löwdin's projections of the states", "program": "our DFT code", "known_error": "In our tests on eleven compounds of Cr to Ni, VASP's U, which acts on other orbitals than our DFT code's, gave the d states 1 to 9 points more of the valence edge, in one made the lowest empty state another band's, and moved the d states' centre up by up to 0.4 eV and the anion's p down by up to 0.6 in the five where those were compared, while another choice of orbitals often changes a share by 10 to 60% of itself."}, "notes": ["Our DFT code projects the states on free atoms' orbitals, made orthogonal by Löwdin's method, and our own script averages over energy, so counts and shares are approximate.", "A shell's centre is the mean energy of the middle 80% of its filled states, over all its element's atoms, and its marks are the means around their 10% and 90% points. Its count includes its share of the bonds, so a formally empty shell has one too.", "What a shell has below the lowest energy that is counted, as in the 2s bands of N, O and F, is left out, so its count can be short.", "Energies are from the valence-band top, and states are counted down to −12 eV. A shell may have gaps between its marks, so its centre is a mean and needn't be a level. Weight in a distant band can pull a mark far out, and the centre too.", "The U lowers the filled states of the shell that it acts on and raises the empty ones, so these figures depend on its size.", "The shares of the highest filled and the lowest empty state are means over any states that are degenerate with them. Those within 0.3 eV can differ, since a flatter band nearby can outweigh that state.", "The rest of the states lies in shells that aren't named, such as most elements' outer s, or in no orbital, as between the atoms. Most metals' empty p shells aren't projected on, so their neighbours' counts and shares take in part of that weight.", "The remaining notes are on the crystal's structure and ground state.", "r²SCAN binds monovalent Cu in oxides too weakly against divalent Cu and the metal, by about 0.1 eV for each Cu atom in our test against measurement. So it makes Cu₂O unstable against CuO and Cu, though the real one is stable.", "r²SCAN+U can choose the wrong magnetic order, or give one to a crystal that really has none."], "caution": "The crystal's structure or ground state is in some doubt; see the notes after the results.", "values": {"filled_shells": {"Cu 3d": {"electrons_per_atom": 9.1, "centre_eV": -2.27, "lower_mark_eV": -5.1, "upper_mark_eV": -0.5}, "Mn 3d": {"electrons_per_atom": 5.1, "centre_eV": -3.11, "lower_mark_eV": -5.6, "upper_mark_eV": -1.4}, "Ti 3d": {"electrons_per_atom": 1.9, "centre_eV": -5.68, "lower_mark_eV": -8.9, "upper_mark_eV": -2.9}, "P 3p": {"electrons_per_atom": 1.0, "centre_eV": -6.81, "lower_mark_eV": -8.1, "upper_mark_eV": -3.8}, "O 2p": {"electrons_per_atom": 5.0, "centre_eV": -4.61, "lower_mark_eV": -8.2, "upper_mark_eV": -2.1}}, "shares_within_0.3_eV_of_the_valence_band_top_percent": {"Cu 3d": 68, "O 2p": 25, "P 3p": 1, "Ti 3d": 1, "Mn 3d": 1, "the rest": 4}, "shares_within_0.3_eV_of_the_conduction_band_bottom_percent": {"Cu 3d": 72, "O 2p": 18, "Ti 3d": 2, "P 3p": 1, "the rest": 6}, "shares_of_the_highest_filled_state_percent": {"Cu 3d": 67, "O 2p": 27, "P 3p": 1, "Ti 3d": 1, "Mn 3d": 1, "the rest": 4}, "shares_of_the_lowest_empty_state_percent": {"Cu 3d": 72, "O 2p": 16, "Ti 3d": 3, "P 3p": 1, "the rest": 7}, "other_spins_edge_below_the_valence_band_top_eV": 0.65, "other_spins_edge_above_the_conduction_band_bottom_eV": 0.48, "top_and_bottom_have_opposite_spins": false}, "structure": {"cell": {"a": 8.507, "b": 8.524, "c": 8.535, "alpha": 90.73, "beta": 119.28, "gamma": 119.36}, "sites": [["Cu", "1a", 0, 0, 0], ["Mn", "1a", 0.2892, 0.8671, 0.1492], ["Mn", "1a", 0.2957, 0.3633, 0.6538], ["Ti", "1a", 0.003, 0.5063, 0.5082], ["Ti", "1a", 0.5832, 0.7177, 0.2967], ["Ti", "1a", 0.5917, 0.2149, 0.8017], ["P", "1a", 0.087, 0.9079, 0.6942], ["P", "1a", 0.0984, 0.4041, 0.9086], ["P", "1a", 0.5023, 0.8104, 0.6088], ["P", "1a", 0.5083, 0.3204, 0.4087], ["P", "1a", 0.7939, 0.6072, 0.11], ["P", "1a", 0.7998, 0.1077, 0.1955], ["O", "1a", 0.1067, 0.9102, 0.8817], ["O", "1a", 0.1097, 0.7505, 0.6425], ["O", "1a", 0.1289, 0.4382, 0.7436], ["O", "1a", 0.1307, 0.2519, 0.9613], ["O", "1a", 0.2675, 0.5994, 0.0722], ["O", "1a", 0.2699, 0.1013, 0.7144], ["O", "1a", 0.3004, 0.6166, 0.5671], ["O", "1a", 0.3535, 0.1336, 0.2492], ["O", "1a", 0.4716, 0.303, 0.57], ["O", "1a", 0.4788, 0.8101, 0.4164], ["O", "1a", 0.4923, 0.979, 0.6608], ["O", "1a", 0.4933, 0.4856, 0.3492], ["O", "1a", 0.6149, 0.9429, 0.2045], ["O", "1a", 0.6178, 0.445, 0.9156], ["O", "1a", 0.6708, 0.6705, 0.1476], ["O", "1a", 0.6796, 0.1706, 0.0342], ["O", "1a", 0.7, 0.8234, 0.7606], ["O", "1a", 0.7437, 0.3808, 0.4934], ["O", "1a", 0.8676, 0.8666, 0.5285], ["O", "1a", 0.87, 0.3545, 0.8478], ["O", "1a", 0.8817, 0.5271, 0.2668], ["O", "1a", 0.9288, 0.0567, 0.1628], ["O", "1a", 0.9607, 0.2686, 0.3912], ["O", "1a", 0.9847, 0.765, 0.1124]], "relaxed_in": "r²SCAN+U (U = 1.7 eV on Mn and 1.4 eV on Ti)", "starting_structure": "a calculated one from the Materials Project"}, "ground_state": {"method": "r²SCAN+U", "program": "our DFT code", "energy_above_hull_meV_per_atom": 28, "magnetic_order": "ferrimagnetic", "kind_of_order_is_decided_in_this_method": false}, "notes_on_the_results": {"notes": ["The remaining notes are on the crystal's structure and ground state.", "The crystal's relaxation began in space group R3 with 36 atoms in the primitive cell, and didn't keep that symmetry.", "The magnetic order is undecided, since the lowest states are too close to rank with confidence.", "The crystal has moments on Cu, which has no U, and in our tests on such compounds the gap in r²SCAN+U was typically a third of HSE06's."]}, "run_times": {"this_property": ["Our DFT code, r²SCAN+U single point with density of states (36 atoms, 4×4×4 k-mesh, 576-point k-mesh for the density of states, spin-polarised): 12 min on 16 vCPUs (AMD EPYC)."]}}